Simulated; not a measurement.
{"formula": "MnSe2", "space_group": "Pa-3", "property": "magnetocrystalline anisotropy and orbital moments", "method": {"name": "r²SCAN with spin–orbit coupling, in the projected form, by second variation, without the spins' canting", "program": "dft", "known_error": "On insulators with first-row d³ or high-spin d⁵ ions in our tests, it missed the measured anisotropy by up to 0.35 meV per magnetic atom. On eight of those in the DFT code, second variation missed by up to 0.13 meV, which was half of that crystal's measured value, and gave the wrong sign for one with a tiny anisotropy. r²SCAN has no unique form for spins that can tilt. On 60 random magnets with small cells, in the DFT code but with older PAW data and coarser k-meshes, the spin–orbit part in its multicollinear form, which we trust less, differed from the projected form's by a median of 21%, and had the other sign for 6."}, "notes": ["These values belong to the calculated collinear order, which may well not be the real one, and another order would have others.", "The anisotropy is for 0 K, and includes the dipolar energy. We haven't tested the orbital moments against measurements.", "The remaining notes are on the crystal's structure and ground state.", "A real form can lie above another if it is made at high pressure or temperature. DFT can also misrank two forms, as r²SCAN puts rutile above anatase, and hcp Co above bcc.", "r²SCAN can choose the wrong magnetic order, or give one to a crystal that really has none."], "caution": "The crystal's structure or ground state is in some doubt; see the notes after the results.", "values": {"anisotropy_constant_MJ_per_m3": 0.08, "anisotropy_energy_meV_per_magnetic_atom": 0.033, "easy_axis": "c", "hard_axis": "a", "direction_is_clear_of_the_known_error": false, "orbital_moments_μB": {"spins along c": {"Mn": 0.015, "Se": -0.001}, "spins along b": {"Mn": 0.013, "Se": -0.003}}}, "structure": {"cell": {"a": 6.407}, "sites": [["Mn", "4a", 0, 0, 0], ["Se", "8c", 0.3924, 0.3924, 0.3924]], "relaxed_in": "r²SCAN", "starting_structure": "a measured one from the Crystallography Open Database"}, "ground_state": {"method": "r²SCAN", "program": "dft", "energy_above_hull_meV_per_atom": 47, "magnetic_order": "antiferromagnetic"}, "notes_on_the_results": {"notes": ["In the calculated order, spins are opposed in 2/3 of the Mn–Mn pairs at 4.53 Å and in 1/3 at 6.41 Å. The real crystal's pattern can be another.", "Spin–orbit coupling is added to the collinear state by second variation. In r²SCAN the spin moments within atomic spheres are Mn ±4.35 μB. Without spin–orbit coupling, and on a rough k-mesh, the gap is about 0.8 eV.", "The easiest direction comes out as c. Spins along b cost 0.0328 meV per magnetic atom more, and along a, the hardest, 0.0342. The barrier between the first two is K = 0.080 MJ/m³, to within about 0.002 from the k-points and their smearing. K is less than semilocal functionals usually miss by in an insulator, so which direction is easier isn't settled. The order has less symmetry than the crystal, and this is for the domain whose spins are reversed by the shortest step along c and kept by that along a.", "In meV per magnetic atom, the energy along b less that along c is made of +0.0118 from spin–orbit coupling in second variation and +0.0211 from the dipolar fields between the atoms (without a sample's shape). Half the change in each element's spin–orbit energy is Mn +0.0115, Se +0.0004. That splits what two elements cause together equally between them, and would add up to the first part if second order were exact.", "Orbital moments are means over a site's atoms, projected on orthogonalised (Löwdin) atomic orbitals, in second variation, and positive where parallel to the atom's spin.", "The dipolar part is summed over the spin density of the run without spin–orbit coupling. It leaves out each atom's field on itself, taking an atom to be all the points that lie nearest to it. With touching spheres as the atoms, it would be +0.0213 meV per magnetic atom, in place of +0.0211.", "In its projected form, r²SCAN sees the spin density only along the direction that is being tested, so a tilt of the spins away from that direction has no exchange field. Symmetry lets the spins cant when they lie along some of these directions. The projected form leaves out the energy of that canting, which can exceed the whole anisotropy, and reverse its sign. Second variation in the multicollinear form, which includes canting but can also give an ion a false anisotropy, above all one of spin ½, would make the whole energy along b less that along c +0.0375 meV per magnetic atom, in place of +0.0328.", "The finest k-mesh has 432 points, with a smearing of 0.05 eV. The directions are compared by their free energies at that smearing. The PAW data and the cutoff, of 528 eV, are the defaults of the DFT code.", "The remaining notes are on the crystal's structure and ground state.", "The crystal lies 47 meV per atom above another structure of this formula, one from our own calculations in space group P-3m1.", "In rougher runs, whose k-points may differ, another magnetic order has nearly the lowest one's energy, and a gap in r²SCAN that is about 0.4 eV narrower.", "In its magnetic order, a distortion shifts atoms by up to 0.01 Å, which is averaged out in the structure that is given.", "Without a U, the gap in r²SCAN of a compound with moments on an open d shell can be several times too narrow."]}, "run_times": {"this_property": ["r²SCAN single point (24 atoms, 54 k-points, spin-polarised): 40 s on 8 vCPUs (Intel Xeon).", "NumPy and SciPy, dipolar sum over the spin density: 12 s on 8 vCPUs (Intel Xeon).", "r²SCAN single point with force-theorem magnetic anisotropy, continued from the converged state, 2 runs (24 atoms, 54 k-points, 432-point k-mesh for the non-self-consistent bands, spin-polarised): 10 to 12 min each on 8 vCPUs (Intel Xeon).", "Together these used 3.2 vCPU-hours."]}}